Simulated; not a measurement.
{"capacitor": "A film of wurtzite Al₀.₈₆Sc₀.₁₄N (0001), 8 cation planes thick, at the polar bulk's lattice, between Ta-ended TaN(111) electrodes", "model": "It's a periodic stack at 0 K, which starts as one domain with abrupt, coherent interfaces, though the search may move their outermost anions. One slab of the electrode joins the film's top to the next image's bottom, which shorts the capacitor. The cell's area is 60.9 Å², each plane has 7 of the film's cations, and the electrodes are strained onto it. The alloy is one ordered arrangement, with the same composition in every layer, and its rarer cations in zigzag chains of neighbours across the film, so its gap can differ from a random alloy's. Unless a change is named, the film starts stoichiometric, in whole bilayers. Polarisation is counted from the flat, layered form's, so it points to the metal-polar face.", "method": "Plane-wave PAW DFT in VASP 6.6.1 at 520 eV, with 4 irreducible k-points, Gaussian smearing of 0.15 eV and no spin. For each face the learned potential PET-MAD proposed structures, from a basin-hopping search of the registry and the outermost atoms' places, at one orientation of the electrode. Where it found several low ones, they were ranked by three DFT steps each, in a film of 6 cation planes whose middle was held as in the bulk. The whole stack's atoms and its third cell vector were then relaxed in r²SCAN+rVV10, with PET-MAD proposing the steps. Every other method is a single point on that structure. A barrier is the distance from the Fermi level to the film's band edge, extrapolated to its outermost cations along the straight line of the electrostatic potential at its middle's atoms, whose slope is the field. In a polar (001) fluorite that line is fitted with a tail from each face, which falls to 31% a plane, so its field is the one that the middle would have without the faces' distortions. r²SCAN+rVV10's edges are those of a crystal that repeats the film's middle, on a Γ-centred mesh and without spin–orbit coupling. Each other method's edges are those, moved by its difference from r²SCAN+rVV10 in the bulk. r²SCAN+rVV10, PBEsol, LDA and RPBE, whose gaps are too small, are each self-consistent in the whole stack, as is TASK, whose gap is wider. The values with HSE06's edges keep r²SCAN+rVV10's potential and Fermi level in the stack. The polarisation is the Berry phase of the crystal that repeats the middle, and the displacement field adds the electrons' response to the film's field, by PBEsol's optical permittivity. A layer's offset is null where it lacks a fifth or more of the bulk's anions. A contact is a pair within 1.2 times the sum of its covalent radii, and isn't a bond where anions lie between two metals.", "known_errors": "These ideal interfaces miss our marks against measured ones, which are rough, oxidised and full of defects. Our 52 barriers with HSE06's edges are a mean of 0.6 eV (28%) off, counting three that we couldn't calculate as wholly wrong, and their changes between electrodes 0.47 eV (94%), with 71% of signs right. In GaN the Fermi level always came out too near the valence band, by up to 1.2 eV. In our own tests, HSE06 in the whole stack differed from its edges alone by a mean of 0.15 eV, and by up to 0.7 (25%). An electrode twice as thick moved two stacks' barriers by up to 0.07 eV (3%), and Quantum ESPRESSO matched VASP's PBEsol barriers to a mean of 0.01 eV (under 1%). The barriers' changes on switching also miss our mark. Eight are a mean of 0.7 eV (130%) from measured ones, which is worse than guessing no change. SrRuO₃'s screening length on BaTiO₃ is 2.1 and 3.4 times two measured ones. An electrode twice as thick moved two stacks' changes by 0.05 eV (14 and 10%). Faces of nearly the same energy can have very different barriers, and the search can miss a lower one. Between HfO₂, Hf₀.₅Zr₀.₅O₂ and ZrO₂ on one electrode, beyond the usual shift between those films, 30% of the barriers differed by over 0.25 eV (14% of their mean), and the worst by 2.5 eV, which can reverse the change on switching. So such a difference may come from the face that was found, and not from the film or electrode.", "numerical_checks": "The relaxation took 6 DFT points, and left a largest force of 0.043 eV/Å. A single point with spin ended with no moment over 0.05 µB. A finer k-mesh moves PBEsol's barriers by up to 0.004 eV (0.1% of its gap), and the voltage across the film from 0.170 to 0.166 V (by 2%).", "the_film's_bulk": {"lattice": "stress-free", "atoms_in_its_cell": 28, "that_cell's_r²SCAN+rVV10_edges_A": [8.374, 8.395, 4.972], "angles_deg": [90.0, 90.0, 120.0], "gaps_eV": {"r²SCAN+rVV10": 3.91, "PBEsol": 3.4, "LDA": 3.35, "RPBE": 3.53, "TASK": 4.55, "HSE06": 4.85}, "the_polar_phase's_r²SCAN+rVV10_polarisation_across_the_film_uC_per_cm2": 123.4, "its_PBEsol_optical_permittivity": 5.12}, "the_electrodes": {"crystal": "rock-salt TaN", "face": "Ta-ended TaN(111)", "r²SCAN+rVV10_bulk_a_b_c_A": [4.387, 4.387, 4.387], "principal_strains_to_fit_the_film_percent": [2.3, 2.0], "atomic_planes": 7, "atoms_in_its_first_plane": {"Ta": 7}}, "on_switching": {"about": "The downward state is the upward one inverted. Each polarity has its own lowest interfaces, so these include any change in their bonding or registry, which a real electrode may not follow. The effective screening length is ε₀ times the barrier's change over the displacement field's, and is negative where that bonding outweighs the imperfect screening.", "either_electrode": {"electron_barrier_with_the_polarisation_pointing_away_less_towards_it_eV": {"r²SCAN+rVV10": -0.18, "PBEsol": -0.17, "LDA": -0.17, "RPBE": -0.18, "TASK": -0.18, "the_methods_agree_in_sign": "yes", "PBEsol_on_a_finer_k-mesh": -0.17}, "r²SCAN+rVV10_effective_screening_length_A": -0.006}}, "polarised_upwards": {"outcome": "It stays polar, with 100% of the bulk's polarisation across its middle.", "between_the_outermost_cation_planes_A": 17.47, "barriers_at_the_bottom_and_top_eV": {"HSE06's edges on r²SCAN+rVV10's line-up": {"for_electrons": [2.11, 2.28], "for_holes": [2.71, 2.53]}, "r²SCAN+rVV10": {"for_electrons": [1.78, 1.96], "for_holes": [2.1, 1.92]}, "PBEsol": {"for_electrons": [1.51, 1.68], "for_holes": [1.85, 1.68]}, "LDA": {"for_electrons": [1.46, 1.63], "for_holes": [1.85, 1.69]}, "RPBE": {"for_electrons": [1.59, 1.77], "for_holes": [1.91, 1.73]}, "TASK": {"for_electrons": [2.11, 2.29], "for_holes": [2.41, 2.23]}, "PBEsol_on_a_finer_k-mesh": {"for_electrons": [1.51, 1.68], "for_holes": [1.86, 1.69]}}, "upward_field_in_the_film_MV_per_cm": {"r²SCAN+rVV10": 1.0, "PBEsol": 1.0, "LDA": 0.9, "RPBE": 1.0, "TASK": 1.0}, "r²SCAN+rVV10_in_the_middle": {"upward_polarisation_of_its_structure_at_no_field_uC_per_cm2": 123.9, "upward_displacement_field_uC_per_cm2": 124.3, "strain_across_the_film_percent": -0.1}, "r²SCAN+rVV10_cation_planes_from_the_bottom": {"height_A": [0.0, 2.5, 4.98, 7.47, 9.95, 12.44, 14.94, 17.47], "cations'_offset_above_their_layer's_anions_A": [0.53, 0.56, 0.56, 0.56, 0.56, 0.56, 0.58, 0.58], "that_offset_in_the_bulk_A": [0.56, 0.56, 0.56, 0.56, 0.56, 0.56, 0.56, 0.56], "states_at_the_Fermi_level_per_eV_and_cation": [0.016, 0.0012, 0.00014, 1.8e-05, 2e-05, 0.00015, 0.0015, 0.01], "cations'_mean_Bader_charge_e": [2.32, 2.32, 2.32, 2.32, 2.32, 2.32, 2.32, 2.09]}, "r²SCAN+rVV10_interfaces": {"bottom": {"outermost_cations_to_the_electrode's_first_plane_A": 2.65, "that_plane's_buckling_A": 0.23, "outermost_non-metals'_heights_beyond_those_cations_A": {"N": [0.5, 0.51, 0.52, 0.53, 0.54, 0.55, 0.56]}, "contacts_from_the_film_to_the_electrode": [{"pair": "N–Ta", "per_nm2": 11.5, "shortest_and_mean_A": [2.01, 2.15]}, {"pair": "Sc–N", "per_nm2": 1.6, "shortest_and_mean_A": [2.45, 2.45]}, {"pair": "Sc–Ta", "per_nm2": 6.6, "shortest_and_mean_A": [3.05, 3.38]}, {"pair": "Al–Ta", "per_nm2": 26.3, "shortest_and_mean_A": [3.05, 3.22]}], "Bader_charge_of_the_electrode's_nearer_half_e_per_nm2": 3.31, "outermost_non-metals'_mean_Bader_charges_e": {"N": -2.14}, "search": "PET-MAD relaxed 192 structures, and DFT tried 2. In J/m² over the chosen one they had 0.00, 0.15 in r²SCAN+rVV10, roughly, and 0.00, 0.16 on PET-MAD."}, "top": {"outermost_cations_to_the_electrode's_first_plane_A": 2.67, "that_plane's_buckling_A": 0.43, "outermost_non-metals'_heights_beyond_those_cations_A": {"N": [-0.7, -0.68, -0.66, -0.65, -0.64, -0.64, -0.11]}, "contacts_from_the_film_to_the_electrode": [{"pair": "Al–N", "per_nm2": 1.6, "shortest_and_mean_A": [1.89, 1.89]}, {"pair": "N–Ta", "per_nm2": 1.6, "shortest_and_mean_A": [2.47, 2.47]}, {"pair": "Al–Ta", "per_nm2": 16.4, "shortest_and_mean_A": [2.84, 3.04]}, {"pair": "Sc–Ta", "per_nm2": 4.9, "shortest_and_mean_A": [2.95, 3.26]}], "Bader_charge_of_the_electrode's_nearer_half_e_per_nm2": -2.73, "outermost_non-metals'_mean_Bader_charges_e": {"N": -2.33}, "search": "PET-MAD relaxed 192 structures, and DFT tried 4. In J/m² over the chosen one they had 0.00, 0.10, 0.62, 0.41 in r²SCAN+rVV10, roughly, and 0.00, 0.03, 0.05, 0.22 on PET-MAD."}}, "r²SCAN+rVV10_structure": {"formula": "N77Sc8Al48Ta28", "cell_A": [[8.374, 0.0, 0.0], [-4.201, 7.268, 0.0], [-2.557, -1.422, 30.098]], "only_these_atoms_are_printed": "those from 0.7 Å inside the outermost cations' planes to 3.7 Å outside", "atoms_x_y_z_A": "Ta 7.41 1.00 -2.80; Ta 0.71 3.42 -2.75; Ta 2.04 0.77 -2.69; N -1.43 3.04 -2.68; N 2.73 2.83 -2.64; Ta 4.82 2.41 -2.59; Ta -2.11 5.06 -2.58; Ta 3.25 4.96 -2.57; Ta 0.60 6.58 -2.56; N -3.73 6.62 -2.53; N 0.65 6.56 -0.56; N 1.02 3.44 -0.55; N 7.18 1.35 -0.54; N 3.40 5.18 -0.53; N 4.37 2.39 -0.52; N -1.87 4.67 -0.51; N 2.06 0.52 -0.50; Sc -4.11 7.12 -0.16; Al 2.47 2.26 -0.02; Al -0.70 3.10 0.01; Al -1.13 6.31 0.03; Al 5.45 0.99 0.04; Al 1.66 5.09 0.05; Al 4.80 4.10 0.06; N 2.43 2.22 16.78; N -1.03 6.10 16.80; N 1.83 5.18 16.82; N 4.84 4.20 16.82; N -0.58 3.09 16.83; N 5.39 1.07 16.83; Al 4.21 2.48 17.27; N 4.05 7.25 17.36; Al 1.21 3.49 17.46; Al 0.68 6.57 17.47; Al -1.73 4.48 17.49; Sc 1.94 0.32 17.50; Al 3.55 5.43 17.56; Al 7.12 1.49 17.58; N 4.02 2.39 19.14; Ta 4.01 7.22 19.83; Ta 5.75 2.01 20.12; Ta 3.44 4.07 20.14; Ta 2.85 1.08 20.20; Ta 0.39 3.05 20.20; Ta -2.02 5.18 20.23; Ta 1.06 6.19 20.26"}}, "notes_on_the_results": {"doubts": ["In this stack, the bottom electrode's planes 1 and 2, counted from the film, rearranged, with atoms up to 0.9 Å (rms) from its crystal's sites.", "In this stack, the top electrode's plane 2, counted from the film, rearranged, with atoms 0.7 Å (rms) from its crystal's sites."]}, "run_times": ["r²SCAN+rVV10 relaxation of the film's bulk crystal in VASP (28 atoms): 7,406 s on 32 vCPUs (AMD EPYC).", "r²SCAN+rVV10, PBEsol, LDA, RPBE, TASK band edges of the film's bulk crystal in VASP (28 atoms): 233 s on 32 vCPUs (AMD EPYC).", "HSE06 band edges of the film's bulk crystal in VASP (28 atoms): 884 s on 32 vCPUs (AMD EPYC).", "r²SCAN+rVV10 Berry phases and PBEsol optical permittivity of the film's bulk crystal in VASP (28 atoms): 1,209 s on 32 vCPUs (AMD EPYC).", "r²SCAN+rVV10 relaxation of an electrode's bulk crystal in VASP (8 atoms): 528 s on 16 vCPUs (AMD EPYC).", "search for an interface's structure with the learned potential PET-MAD, 2 runs (105 atoms): 421 to 461 s each on 32 vCPUs (AMD EPYC, Intel Xeon).", "first relaxation of a capacitor with the learned potential PET-MAD, 6 runs (133 to 161 atoms): 18 to 33 s each on 8 vCPUs (AMD EPYC, Intel Xeon).", "r²SCAN+rVV10 relaxation of a capacitor in VASP, with steps from PET-MAD, 6 runs (133 to 161 atoms): 2,004 to 5,185 s each on 32 vCPUs (AMD EPYC, Intel Xeon).", "r²SCAN+rVV10 single point of a capacitor in VASP, with Bader charges by critic2 (161 atoms): 1,414 s on 32 vCPUs (AMD EPYC).", "PBEsol, LDA, RPBE single points of a capacitor in VASP (161 atoms): 1,736 s on 32 vCPUs (AMD EPYC).", "PBEsol single point of a capacitor in VASP (161 atoms): 775 s on 32 vCPUs (Intel Xeon).", "r²SCAN+rVV10 single point of a capacitor with spin in VASP (161 atoms): 2,184 s on 32 vCPUs (AMD EPYC).", "TASK single point of a capacitor in VASP (161 atoms): 986 s on 32 vCPUs (AMD EPYC).", "r²SCAN+rVV10 band edges and Berry phase of a crystal that repeats the film's middle in VASP (28 atoms): 102 s on 32 vCPUs (AMD EPYC)."]}